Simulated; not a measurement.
{"formula": "BP", "space_group": "F-43m", "property": "sound speeds, the Debye temperature, and rough estimates of the thermal conductivity", "method": {"name": "Christoffel's equation for sound, starting from the crystal as relaxed in revTPSS", "program": "VASP 6.6.1", "run_in": "revTPSS", "by_quantity": ["Debye temperature, longitudinal speed of sound, transverse speed of sound: revTPSS, from the elastic constants"], "in_general": "The elastic constants, from strained cells in the ground state's own method, give the speeds and the Debye temperature. Cahill's model gives the conductivity of a glass, and Slack's formula a rough one for the crystal, with no scattering calculated and the anharmonicity guessed from Poisson's ratio. In our test on 51 measured crystals, with r²SCAN's elastic constants, Slack's was typically off by a factor of 2.6, either way. The ground state's own program gives the stresses. Our own scripts fit the elastic constants to them, and apply the published formulas."}, "values": {"longitudinal_sound_speed_of_a_polycrystal_in_km/s": 11.31, "shear_sound_speed_of_a_polycrystal_in_km/s": 7.39, "Debye_mean_of_the_sound_speeds_in_km/s": 8.07, "highest_sound_speed_in_any_direction_in_km/s": 11.79, "lowest_sound_speed_in_any_direction_in_km/s": 6.64, "acoustic_impedance_of_a_polycrystal_in_MRayl": 33.8, "Debye_temperature_from_the_elastic_constants_in_K": 1061, "least_lattice_thermal_conductivity_at_300_K_by_Cahill's_model_in_W/(m_K)": 1.65, "lattice_thermal_conductivity_at_300_K_by_Slack's_formula_in_W/(m_K)": 367.0}, "structure": {"cell": {"a": 4.529}, "sites": [["B", "4a", 0, 0, 0], ["P", "4c", 0.25, 0.25, 0.25]], "relaxed_in": "revTPSS", "starting_structure": "a measured one from the Crystallography Open Database"}, "notes_on_the_results": {"notes": ["Sound, from the elastic constants by VASP's revTPSS: in a polycrystal 11.31 km/s lengthwise and 7.39 in shear, from a bulk modulus of 165 GPa, a shear modulus of 163 GPa and a density of 2.99 g/cm³. Its acoustic impedance is 33.8 MRayl.", "The three waves' speeds in km/s are 10.68, 7.93 and 7.93 along a. Over all directions they range from 6.64 to 11.79.", "Debye temperature: 1061 K, from a mean speed of 8.07 km/s, which is over the single crystal's directions and weights the slowest waves most.", "Cahill's model gives 1.65 W/(m K) at 300 K for the conductivity that its lattice would have as a glass, which is roughly the least that it could have.", "Slack's formula gives 370 W/(m K) at 300 K, for 2 atoms in the primitive cell and a Grüneisen parameter of 1.05, which is only guessed from Poisson's ratio, 0.13. No scattering of phonons was calculated."]}, "run_times": {"this_calculation": ["The learned potential PET-OMat, finite-difference Hessian to precondition DFT's relaxation, 2 runs (2 atoms): 8 to 9 s each on 4 vCPUs (AMD EPYC).", "VASP, revTPSS relaxation in a fixed cell for the elastic constants, 2 runs (2 atoms, 9×9×9 k-mesh, 2 steps): 25 to 27 s each on 4 vCPUs (AMD EPYC).", "Together these used 4.6 vCPU-minutes."]}}